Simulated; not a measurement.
{"step": "Ga–O + H₂ → Ga–H + H–O", "site": "one of the stack's own Ga–O bonds", "place": "0.9 Å into the amorphous InGa₃Zn₂O₈ from interface 2, amorphous InGa₃Zn₂O₈ over amorphous Al₂O₃", "stack": "amorphous Al₂O₃ on amorphous InGa₃Zn₂O₈", "series": ["the reactions of one bond (at Ga32–O135, one of the stack's own Ga–O bonds) in a stack of amorphous Al₂O₃ on amorphous InGa₃Zn₂O₈, by the reagent", "the step X–Y + H₂ → X–H + H–Y (X and Y are the bond's own atoms), at the bonds of one interface in a stack of amorphous Al₂O₃ on amorphous InGa₃Zn₂O₈, at interface 2, amorphous InGa₃Zn₂O₈ over amorphous Al₂O₃"], "model": "The clean cell has 270 atoms and is 11.0 × 11.0 Å in the plane. It repeats 14 Å of amorphous InGa₃Zn₂O₈ and 11 Å of amorphous Al₂O₃, with no vacuum. The periodic stack has 14 Å of amorphous InGa₃Zn₂O₈ and 11 Å of amorphous Al₂O₃, with two abrupt interfaces and no hydrogen. Both glasses were melted and quenched together, with walls to keep their cations from mixing, on the learned potential NEP89, and then annealed on the learned potential PET-MAD, while a restraint kept the layers from polarising along the normal. This one was chosen from 8 that r²SCAN relaxed, by their energies, gaps, built-in fields and odd coordinations. It was quenched as InGaZnO₄, and Ga then replaced half of the In, evenly in depth and on the sites with fewer neighbours. r²SCAN aged it by keeping whichever of 1022 local disturbances lowered it, and relaxed its atoms and its period at a fixed area. The glass rearranged on that replacement, with atoms moving by up to 2.2 Å, so a site may have other neighbours than in the InGaZnO₄ stack. It is one model of many possible local structures.", "method": "Plane-wave PAW DFT in our DFT code, with waves that fade out about a cutoff of 510 eV and end at 561, the one k-point (¼, ¼, ¼) and 0.01 eV of Gaussian smearing. A model of springs sketched routes for this step, with its possible partners and the sides from which they meet. PET-MAD and another learned potential followed those, and proposed 2 routes. The meta-GGA r²SCAN took a single point at each one's top, and relaxed the ends of each, with all atoms free in a fixed lattice. It ran a climbing-image nudged elastic band of five inner images on 1 of them. The screened hybrid HSE06 then relaxed that route's ends and band again. The values in the double range-separated hybrid HISS are single points on HSE06's structures. The values in r²SCAN+rVV10 and the GGA RPBE are single points on r²SCAN's structures. The periodic images of each stage's fitted dipole are removed by this study's own model of layered dielectrics. Every functional's start, top and end were solved with a search for lower electronic states. This is one step at one site of one model, and another mechanism can be lower. The energies have no vibrations, tunnelling or temperature.", "known_errors": "Against 10 measured activation energies of H₂'s reaction with dangling bonds and of the H's loss, with zero-point terms, HSE06 was 0.35 eV off on average (16% of their size). That missed our marks, but beat predicting no change between like cases. The others' mean misses were: HISS 0.36 eV (17%), r²SCAN 0.39 eV (18%). At the Si and Ge of a channel, its barriers counted from H₂ in the gas were on average 0.33 eV too low (21%), and its energies to free an H atom 0.48 eV too high (18%). Some of the measured barriers count from H₂ dissolved in the oxide, which could move that first error by 0.1 eV (6%) either way. Those are all in Si, SiGe, SiC or SiO₂, and no other material's, passivant's or step's energy was checked. In 162 cases drawn at random, a wider search from another seed found a top over 0.1 eV lower in r²SCAN for 11, by up to 1.05 eV (65% of its barrier). In 124 cases, VASP's r²SCAN barrier on the same structures differed by 0.01 eV on average (0.9%).", "notes": ["The two paths differ in whether Al150–O236 changes, so some of the functionals' spread may come from that."], "conventions": "The reaction energy is the end's less the start's. Each is this route's own local minimum, with the reactants or the products side by side, and their lowest form can lie well under it. Atoms keep their numbers in the clean stack, but for added ones and the site's own H, which follow those, and z runs across the layers. Each near atom is given in one periodic image, so a bond may cross the cell's edge. An IAO charge is an atom's charge in our DFT code's intrinsic atomic orbitals.", "bonds_in_HSE06": {"broken": ["Ga6–O258", "Ga32–O135", "H271–H272"], "formed": ["Ga32–H271", "O73–Al181", "O135–H272", "Al150–O236"]}, "barrier_eV": {"HSE06": 0.95, "HISS": 1.05, "r²SCAN": 0.96, "r²SCAN+rVV10": 0.98, "RPBE": 0.9}, "reverse_barrier_eV": {"HSE06": 0.42, "HISS": 0.44, "r²SCAN": 0.29, "r²SCAN+rVV10": 0.29, "RPBE": 0.29}, "reaction_energy_eV": {"HSE06": 0.53, "HISS": 0.61, "r²SCAN": 0.67, "r²SCAN+rVV10": 0.69, "RPBE": 0.61}, "eV over the neutral site alone and H₂ in the gas": {"start": {"HSE06": 0.64, "HISS": 0.55, "r²SCAN": 0.55, "r²SCAN+rVV10": 0.43, "RPBE": 1.06}, "top": {"HSE06": 1.58, "HISS": 1.6, "r²SCAN": 1.51, "r²SCAN+rVV10": 1.4, "RPBE": 1.95}, "end": {"HSE06": 1.17, "HISS": 1.16, "r²SCAN": 1.22, "r²SCAN+rVV10": 1.11, "RPBE": 1.67}}, "agreement_of_the_functionals": {"spread_of_the_barrier": "0.15 eV, or 16% of HSE06's barrier", "all_give_the_reaction_energy_one_sign": true}, "paths": {"HSE06": {"distance_along_it_angstrom": [0.0, 1.12, 2.26, 3.37, 4.1, 4.88, 5.6], "uncorrected_energy_eV": [0.0, 0.14, 0.51, 0.95, 0.73, 0.67, 0.53], "lengths_angstrom": {"Ga6–O258": [2.23, 2.45, 2.58, 2.63, 2.7, 2.74, 2.69], "Ga32–O135": [2.26, 2.9, 3.27, 3.11, 3.19, 3.29, 3.28], "Ga32–H271": [3.34, 3.1, 2.4, 1.72, 1.59, 1.59, 1.58], "O73–Al181": [2.93, 2.79, 2.68, 2.72, 2.54, 2.23, 2.14], "O135–H272": [2.11, 2.09, 2.0, 1.31, 0.99, 0.97, 0.98], "Al150–O236": [2.55, 2.52, 2.48, 2.51, 2.45, 2.37, 2.21], "H271–H272": [0.74, 0.74, 0.75, 0.91, 1.36, 1.81, 2.32]}}, "r²SCAN": {"distance_along_it_angstrom": [0.0, 0.21, 1.36, 2.28, 3.47, 4.49, 5.55], "uncorrected_energy_eV": [0.0, 0.01, 0.17, 0.49, 0.96, 0.83, 0.67], "lengths_angstrom": {"Ga6–O258": [2.19, 2.2, 2.35, 2.41, 2.47, 2.65, 2.58], "Ga32–O135": [2.28, 2.31, 3.02, 3.27, 3.14, 3.27, 3.31], "Ga32–H271": [3.35, 3.25, 3.06, 2.45, 1.71, 1.6, 1.57], "O73–Al181": [2.94, 2.93, 2.78, 2.71, 2.73, 2.32, 2.16], "O135–H272": [2.11, 2.13, 2.09, 2.0, 1.3, 0.98, 0.99], "H271–H272": [0.74, 0.74, 0.74, 0.75, 0.91, 1.46, 2.28]}}}, "hydrogen's_vibrations_in_r²SCAN": {"moving_atoms_with_all_others_held": ["H271", "H272"], "harmonic_modes_per_cm": {"start": [351, 460, 594, 638, 731, 4361], "top": ["422i", 734, 1160, 1368, 1618, 2171], "end": [798, 891, 930, 1236, 1842, 3067], "H₂ in the gas": [4437]}, "zero_point_energy_to_add_eV": {"barrier": {"H": -0.005, "D": -0.004}, "top_over_H₂_in_the_gas": {"H": 0.16, "D": 0.11}, "reverse_barrier": {"H": -0.106, "D": -0.075}, "reaction_energy": {"H": 0.101, "D": 0.071}}}, "rates": {"about": "Estimates as (kT/h) exp(−barrier/kT), with any zero-point term above, and with no entropy or tunnelling. They are for atoms that already lie as at that end, so the supply of a reactant isn't in them. A barrier under 0.15 eV has none, nor has a path with no top between its ends, or an end that is held or that lies over a dip. The isotope ratio is from the harmonic partition functions of the modes above. An error of 0.1 eV is a factor of 18 at 125 °C, and of 6 at 400 °C.", "forward at 125 °C": {"log10_per_second": {"HSE06": 1.0, "HISS": -0.3, "r²SCAN": 0.8, "r²SCAN+rVV10": 0.6, "RPBE": 1.6}, "spread_in_decades": 1.9, "rate_over_that_with_D_for_every_moving_H": 1.7}, "forward at 400 °C": {"log10_per_second": {"HSE06": 6.1, "HISS": 5.3, "r²SCAN": 6.0, "r²SCAN+rVV10": 5.8, "RPBE": 6.4}, "spread_in_decades": 1.1, "rate_over_that_with_D_for_every_moving_H": 1.8}, "reverse at 125 °C": {"log10_per_second": {"HSE06": 8.9, "HISS": 8.7, "r²SCAN": 10.6, "r²SCAN+rVV10": 10.6, "RPBE": 10.6}, "spread_in_decades": 1.9, "rate_over_that_with_D_for_every_moving_H": 2.7}, "reverse at 400 °C": {"log10_per_second": {"HSE06": 10.8, "HISS": 10.6, "r²SCAN": 11.8, "r²SCAN+rVV10": 11.8, "RPBE": 11.8}, "spread_in_decades": 1.2, "rate_over_that_with_D_for_every_moving_H": 2.0}}, "electrons_in_HSE06": {"gap of amorphous InGa₃Zn₂O₈, eV": 2.86, "start": {"iao_charges": {"H271": 0.05, "H272": 0.0, "Ga32": 1.12, "O135": -0.85}}, "top": {"iao_charges": {"H271": -0.09, "H272": 0.2, "Ga32": 1.03, "O135": -0.85}, "localised orbitals over the valence edge of amorphous InGa₃Zn₂O₈": [{"eV": 0.4, "spin": "both", "filling": 1.0, "largest_shares": {"O135": 0.23, "H271": 0.18, "O256": 0.08, "O209": 0.07}}]}, "end": {"iao_charges": {"H271": -0.2, "H272": 0.36, "Ga32": 0.93, "O135": -0.77}, "localised orbitals over the valence edge of amorphous InGa₃Zn₂O₈": [{"eV": 0.76, "spin": "both", "filling": 1.0, "largest_shares": {"H271": 0.36, "O209": 0.13, "O256": 0.09, "O135": 0.07}}]}}, "ends_in_HSE06": {"start": [{"atom": "H271", "bonds_angstrom": {"H272": 0.744}}, {"atom": "H272", "bonds_angstrom": {"H271": 0.744}}, {"atom": "Ga32", "bonds_angstrom": {"O257": 1.874, "O209": 1.892, "O256": 1.894, "O80": 1.961, "O135": 2.26}}, {"atom": "O135", "bonds_angstrom": {"Al181": 1.768, "Ga5": 1.933, "Ga32": 2.26}, "bond_angles_degrees": [90.0, 127.8, 135.1]}], "end": [{"atom": "H271", "bonds_angstrom": {"Ga32": 1.583}}, {"atom": "H272", "bonds_angstrom": {"O135": 0.983}}, {"atom": "Ga32", "bonds_angstrom": {"H271": 1.583, "O80": 1.939, "O257": 1.946, "O209": 2.013, "O256": 2.018}}, {"atom": "O135", "bonds_angstrom": {"H272": 0.983, "Al181": 1.817, "Ga5": 1.954}, "bond_angles_degrees": [105.9, 113.5, 131.7]}]}, "near_atoms_in_HSE06_angstrom": {"start": {"H272": [0.2, 1.3, 0.49], "H271": [0.3, 2.03, 0.41], "O135": [0.38, -0.66, -0.26], "Ga32": [-1.85, -0.5, 0.07], "Al181": [1.41, 0.41, -1.22], "O256": [-1.34, 0.02, 1.81], "O208": [0.23, 1.34, -2.17], "Ga5": [0.29, -2.57, 0.03], "O257": [-1.58, -2.35, 0.21], "Ga34": [0.34, -0.49, 2.43], "Al166": [-0.96, 0.12, -2.79], "O209": [-2.29, 0.23, -1.62], "O73": [-0.18, -1.4, -2.89], "O121": [0.72, -2.27, 1.88], "O67": [1.98, 0.21, 2.21], "O109": [-2.05, 2.4, 0.9], "O114": [2.64, 1.58, -0.73], "O194": [2.4, -0.68, -2.26], "Ga35": [-1.45, 2.14, 2.58], "Zn48": [3.02, -1.38, 1.86], "Al160": [1.39, -2.03, -2.83], "O80": [-3.76, -0.09, 0.26], "O89": [1.44, -3.22, -1.46], "In22": [2.02, 2.22, 2.57], "O65": [1.11, 3.65, 1.32], "Zn46": [2.37, 3.55, -0.18], "Zn55": [-1.7, 3.91, -0.24], "O136": [-0.09, 4.06, -1.35], "O93": [3.66, -2.3, 0.23], "O236": [1.1, 0.83, -4.73], "Al150": [1.21, 2.26, -6.85], "O258": [-1.66, -2.69, 6.84], "Ga6": [0.19, -2.95, 8.05]}, "top, those over 0.1 Å from the start": {"H272": [0.0, 0.0, 0.0], "H271": [-0.63, 0.65, -0.05], "O135": [1.06, -0.75, -0.15], "Ga32": [-2.01, -0.36, 0.17], "Al181": [1.58, 0.38, -1.39], "O256": [-1.42, -0.02, 2.02], "Ga5": [0.38, -2.53, 0.07], "O257": [-1.47, -2.18, 0.11], "Ga34": [0.28, -0.49, 2.65], "O209": [-2.39, 0.21, -1.66], "O73": [-0.1, -1.34, -2.67], "O121": [0.63, -2.23, 1.97], "O67": [1.93, 0.2, 2.39], "O114": [2.67, 1.63, -0.83], "O194": [2.5, -0.68, -2.45], "Ga35": [-1.51, 2.03, 2.6], "Zn48": [2.9, -1.35, 1.74], "O80": [-3.84, -0.03, 0.29], "O65": [0.99, 3.58, 1.3], "Zn46": [2.26, 3.52, -0.19], "O258": [-1.85, -2.67, 6.82], "Ga6": [0.34, -2.95, 8.24]}, "end, those over 0.1 Å from the start": {"H272": [1.48, -0.37, 0.71], "H271": [-0.47, 0.51, -0.2], "O135": [1.37, -0.9, -0.12], "Ga32": [-1.84, -0.24, 0.08], "Al181": [1.39, 0.31, -1.48], "O256": [-1.42, 0.01, 2.04], "O208": [0.26, 1.45, -2.28], "Ga5": [0.38, -2.56, 0.13], "O257": [-1.43, -2.14, 0.09], "Ga34": [0.25, -0.48, 2.71], "Al166": [-1.01, 0.24, -2.75], "O209": [-2.44, 0.28, -1.77], "O73": [0.07, -1.09, -2.43], "O121": [0.6, -2.23, 2.01], "O67": [1.88, 0.16, 2.18], "O114": [2.54, 1.54, -0.81], "O194": [2.52, -0.65, -2.5], "Ga35": [-1.49, 2.0, 2.59], "O65": [0.95, 3.56, 1.3], "Zn46": [2.1, 3.43, -0.29], "O93": [3.8, -2.42, 0.27], "O236": [1.13, 0.98, -4.94], "O258": [-1.89, -2.69, 6.82], "Ga6": [0.36, -2.98, 8.28]}}, "run_times": ["r²SCAN relaxation in our DFT code (270 atoms): 85 s on 16 vCPUs (AMD EPYC).", "r²SCAN single point with a search for lower states in our DFT code, 4 runs (270 to 272 atoms): 123 to 143 s each on 16 vCPUs (AMD EPYC).", "sketches of the reaction's routes from a model of springs: 4 s on 2 vCPUs (AMD EPYC).", "searches for saddles and their ends with a learned potential, and not DFT (272 atoms): 26 s on one shared H100.", "r²SCAN single point in our DFT code, 2 runs (272 atoms): 71 to 83 s each on 16 vCPUs (Intel Xeon).", "r²SCAN relaxation of a reaction's end in our DFT code, 4 runs (272 atoms): 94 to 140 s each on 16 vCPUs (AMD EPYC).", "search of the reaction's routes with the learned potential PET-MAD (272 atoms): 1,216 s on 16 vCPUs (AMD EPYC).", "r²SCAN elastic band in our DFT code (272 atoms): 1,070 s on 16 vCPUs (AMD EPYC).", "HSE06 relaxation in our DFT code (270 atoms): 25 s on one H200.", "HSE06 single point with a search for lower states in our DFT code (270 atoms): 588 s on 32 vCPUs (AMD EPYC).", "HSE06 relaxation of a reaction's end in our DFT code, 2 runs (272 atoms): 19 to 25 s each on one H200.", "HSE06 elastic band in our DFT code (272 atoms): 111 s on one H200.", "HSE06 single point with a search for lower states in our DFT code, 3 runs (272 atoms): 36 to 42 s each on one H200.", "HISS single point with a search for lower states in our DFT code, 3 runs (272 atoms): 51 to 77 s each on one H200.", "HISS single point with a search for lower states in our DFT code (270 atoms): 559 s on 32 vCPUs (AMD EPYC).", "RPBE single point with a search for lower states in our DFT code, 4 runs (270 to 272 atoms): 96 to 266 s each on 16 vCPUs (AMD EPYC, Intel Xeon).", "r²SCAN+rVV10 single point with a search for lower states in our DFT code, 4 runs (270 to 272 atoms): 134 to 180 s each on 16 vCPUs (AMD EPYC, Intel Xeon).", "r²SCAN displacements of hydrogen in our DFT code, 3 runs (272 atoms): 282 to 535 s each on 16 vCPUs (AMD EPYC, Intel Xeon)."]}